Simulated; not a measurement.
{"formula": "Tl3NpSn2Te6", "space_group": "C2/m", "property": "electric field gradients and quadrupole couplings", "method": {"name": "r²SCAN+rVV10", "program": "dft", "known_error": "In our tests on 74 crystals, none a known magnet or with a U, 83 quadrupole couplings lay typically 10% from the measured ones, but small ones can be far off, and in four salts with nearly degenerate d orbitals Fe's Mössbauer splittings were mostly 1.6 to 3 times too large."}, "notes": ["The gradients are for atoms at rest. Vzz is the tensor's principal value of largest size. A site's number counts its element's sites in the structure's order.", "Spin–orbit coupling is left out, which can move the gradients at and beside Tl, Np, Sn and Te. In our tests it moved some heavy elements' by next to nothing, and Bi's in Bi₂Se₃ by over half.", "We haven't compared a gradient at Tl1 and Tl2 with measurement, so the known error doesn't cover it.", "The gradients are those of the magnetic state, whose order, uneven filling of the orbitals or slight distortion can give a site a gradient or an asymmetry that the structure's symmetry forbids. Where it makes a site's atoms differ, the largest is given.", "The remaining notes are on the crystal's structure and ground state.", "A partly filled 5f shell has several states in r²SCAN, and a calculation can end in one that is up to 0.1 eV per atom above the lowest, with another gap and another ranking of the magnetic orders. In our tests, r²SCAN's volumes for metals with moments on uranium, plutonium or americium ran from 6% too small to 15% too large.", "The ground state's moments on neptunium are the spins alone, without the orbital moments that spin–orbit coupling brings. The real moments on neptunium, and their order, may be quite different, and in many such metals they vanish.", "r²SCAN+rVV10 can give a metal moments that are too large, or that the real one lacks, and can choose the wrong order."], "caution": "Some of these results are doubtful; see the notes after them.", "structure": {"cell": {"a": 7.766, "b": 13.428, "c": 8.241, "beta": 107.93}, "sites": [["Tl", "2a", 0, 0, 0], ["Tl", "4g", 0, 0.3306, 0], ["Np", "2d", 0, 0.5, 0.5], ["Sn", "4h", 0, 0.1661, 0.5], ["Te", "4i", 0.2469, 0, 0.7199], ["Te", "8j", 0.235, 0.3368, 0.7167]], "relaxed_in": "r²SCAN+rVV10", "starting_structure": "a calculated one from the Alexandria database"}, "values": {"sites": {"Tl1": {"Vzz_1e21_V_per_m2": 5.54, "asymmetry": 0.76}, "Tl2": {"Vzz_1e21_V_per_m2": -5.14, "asymmetry": 0.5}, "Np": {"Vzz_1e21_V_per_m2": null}, "Sn": {"Vzz_1e21_V_per_m2": -1.49, "asymmetry": 0.39, "Vzz_axis": "along c"}, "Te1": {"Vzz_1e21_V_per_m2": -16.8, "asymmetry": 0.14}, "Te2": {"Vzz_1e21_V_per_m2": -18.2, "asymmetry": 0.13}}}, "ground_state": {"method": "r²SCAN+rVV10", "program": "dft", "energy_above_hull_meV_per_atom": 34, "magnetic_order": "antiferromagnetic", "kind_of_order_is_decided_in_this_method": false}, "notes_on_the_results": {"notes": ["In 10²¹ V/m², Vzz comes out as +4.93 (asymmetry 0.20) at Np. That isn't given as a value, since the f shell may be partly filled, and this calculation can't be relied on for which of its orbitals are filled.", "By Löwdin's projections, Sn's p orbital along the axis of Vzz holds 0.66 electrons, and the two across it 0.65 each on average. These counts move charge from anions to cations, so they compare only between sites with like neighbours, and to about 0.03 electron. In our tests an imbalance of under 0.2 electron followed the gradient poorly.", "At Tl1, Tl2, Te1 and Te2, a coarser mesh of k-points may change the gradient by up to a quarter, or by 0.04 × 10²¹ V/m² where it is small.", "The remaining notes are on the crystal's structure and ground state.", "The magnetic order is undecided, since the orders that were compared may have ended in different structures or states.", "The ground state's Fermi level lies about 0.3 eV below a gap of about 0.3 eV, with 2 holes between them for every 24 atoms. DFT can miss strong correlation in the 5f bands of neptunium, so the real states at the Fermi level may be quite different."]}, "run_times": {"this_property": ["r²SCAN+rVV10 single point with electric field gradients (24 atoms, 252 k-points, spin-polarised): 24 min on 16 vCPUs (Intel Xeon).", "r²SCAN+rVV10 single point with electric field gradients (24 atoms, 135 k-points, spin-polarised): 10 min on 32 vCPUs (Intel Xeon).", "r²SCAN+rVV10 single point (24 atoms, 144 k-points, spin-polarised): 15 min on 16 vCPUs (Intel Xeon).", "Together these used 16 vCPU-hours."]}}